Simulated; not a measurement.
{"series": "Core levels of the products of the adsorption of fluorinating gases on Ru(0001), with a full layer of H in fcc hollows", "what_changes": "the gas", "about": "These values are gathered from the members' own records, and the series may have further members that aren't given here. A pair of members is compared in the methods that have both. The methods disagree on it if two put it in opposite orders, each by more than any stated margin, and it's otherwise too close to tell if one is within that margin. Signs are counted likewise. A percentage is null where the mean size is within the margin. Agreement between methods doesn't show that they're right.", "quantities": [{"quantity": "F 1s binding energy from the Fermi level, in eV", "methods_and_checks": ["Plane-wave PAW DFT in VASP 6.6.1, as the difference of total energies with and without a core hole, corrected on a surface for the hole's periodic images. Each functional takes the same structure, which r²SCAN+rVV10 in our DFT code relaxed, mostly from a learned potential's proposal. Each element's binding energies are tied to one measured line, so the functionals' agreement on their size shows little, and it's their changes between members that test them. The runs have a frozen core, and on our test molecules r²SCAN's 2p shifts of Al, Si, P and S were on average 6 to 7% larger than all-electron PySCF's, by up to 0.6 eV, and some metals' were off by as large a share or more. A small shift whose initial- and final-state parts nearly cancel can be off by a larger one. A member with unlike atoms of an element gives the sort that its note names. Unless the quantity names an element, that atom can be of another element from one member to the next, as the one that binds comes first. Outside metals each face has its own zero, its vacuum level, so a change of binding energy between faces includes that of their potentials, and spectra wouldn't show it as it stands. Members can differ in their site and coverage, and their own records have the known errors."], "members": [{"member": "F2", "note": "1s of F, bonded to 3 Ru of the surface; its sort is unchecked against measurements", "r²SCAN": 683.19, "RPBE": 683.15, "PBEsol": 683.31}, {"member": "ClF3", "note": "1s of F, bonded to Ru of the surface; the mean of 1 at 681.90 and 1 at 682.49 in r²SCAN; its sort is unchecked against measurements", "r²SCAN": 682.19, "RPBE": 682.25, "PBEsol": 682.43}, {"member": "XeF2", "note": "1s of F, bonded to 3 Ru of the surface; its sort is unchecked against measurements", "r²SCAN": 682.95, "RPBE": 682.96, "PBEsol": 683.11}], "agreement": {"margin": 0.1, "all methods": {"on_each_member's_sign": {"agree": 3, "disagree": 0}, "on_each_pair's_order": {"agree": 3, "disagree": 0}}, "RPBE against r²SCAN": {"on_each_member's_sign": {"agree": 3, "disagree": 0}, "on_each_pair's_order": {"agree": 3, "disagree": 0}, "mean_difference": 0.01, "mean_absolute_difference_as_percent_of_the_mean_size": 0.0, "mean_absolute_difference_in_changes_between_members_as_percent_of_their_mean_size": 10.0}, "PBEsol against r²SCAN": {"on_each_member's_sign": {"agree": 3, "disagree": 0}, "on_each_pair's_order": {"agree": 3, "disagree": 0}, "mean_difference": 0.173, "mean_absolute_difference_as_percent_of_the_mean_size": 0.0, "mean_absolute_difference_in_changes_between_members_as_percent_of_their_mean_size": 12.0}}}, {"quantity": "shift of the named atom's line from the free molecule's, in eV", "methods_and_checks": ["Plane-wave PAW DFT in VASP 6.6.1, as the difference of total energies with and without a core hole, corrected on a surface for the hole's periodic images. Each functional takes the same structure, which r²SCAN+rVV10 in our DFT code relaxed, mostly from a learned potential's proposal. Each element's binding energies are tied to one measured line, so the functionals' agreement on their size shows little, and it's their changes between members that test them. The runs have a frozen core, and on our test molecules r²SCAN's 2p shifts of Al, Si, P and S were on average 6 to 7% larger than all-electron PySCF's, by up to 0.6 eV, and some metals' were off by as large a share or more. A small shift whose initial- and final-state parts nearly cancel can be off by a larger one. A member with unlike atoms of an element gives the sort that its note names. Unless the quantity names an element, that atom can be of another element from one member to the next, as the one that binds comes first. Outside metals each face has its own zero, its vacuum level, so a change of binding energy between faces includes that of their potentials, and spectra wouldn't show it as it stands. Members can differ in their site and coverage, and their own records have the known errors."], "members": [{"member": "F2", "note": "1s of F, bonded to 3 Ru of the surface; counted from free F2's F bonded to F; its sort is unchecked against measurements", "r²SCAN": -8.55, "RPBE": -8.68, "PBEsol": -8.5}, {"member": "ClF3", "note": "2p3/2 of Cl in ClF, bonded to F, and to Ru of the surface; counted from free ClF3's Cl bonded to 3 F; its sort is unchecked against measurements", "r²SCAN": -8.54, "RPBE": -8.42, "PBEsol": -8.26}, {"member": "XeF2", "note": "1s of F, bonded to 3 Ru of the surface; counted from free XeF2's F bonded to Xe; its sort is unchecked against measurements", "r²SCAN": -3.39, "RPBE": -3.47, "PBEsol": -3.32}], "agreement": {"margin": 0.1, "all methods": {"on_each_member's_sign": {"agree": 3, "disagree": 0}, "on_each_pair's_order": {"agree": 2, "disagree": 0, "too_close_to_tell": 1}}, "RPBE against r²SCAN": {"on_each_member's_sign": {"agree": 3, "disagree": 0}, "on_each_pair's_order": {"agree": 2, "disagree": 0, "too_close_to_tell": 1}, "mean_difference": -0.03, "mean_absolute_difference_as_percent_of_the_mean_size": 1.6, "mean_absolute_difference_in_changes_between_members_as_percent_of_their_mean_size": 4.8}, "PBEsol against r²SCAN": {"on_each_member's_sign": {"agree": 3, "disagree": 0}, "on_each_pair's_order": {"agree": 2, "disagree": 0, "too_close_to_tell": 1}, "mean_difference": 0.133, "mean_absolute_difference_as_percent_of_the_mean_size": 2.0, "mean_absolute_difference_in_changes_between_members_as_percent_of_their_mean_size": 4.5}}}, {"quantity": "shift from the substrate's own line, of a surface atom that the species has changed, in eV", "methods_and_checks": ["Plane-wave PAW DFT in VASP 6.6.1, as the difference of total energies with and without a core hole, corrected on a surface for the hole's periodic images. Each functional takes the same structure, which r²SCAN+rVV10 in our DFT code relaxed, mostly from a learned potential's proposal. Each element's binding energies are tied to one measured line, so the functionals' agreement on their size shows little, and it's their changes between members that test them. The runs have a frozen core, and on our test molecules r²SCAN's 2p shifts of Al, Si, P and S were on average 6 to 7% larger than all-electron PySCF's, by up to 0.6 eV, and some metals' were off by as large a share or more. A small shift whose initial- and final-state parts nearly cancel can be off by a larger one. A member with unlike atoms of an element gives the sort that its note names. Unless the quantity names an element, that atom can be of another element from one member to the next, as the one that binds comes first. Outside metals each face has its own zero, its vacuum level, so a change of binding energy between faces includes that of their potentials, and spectra wouldn't show it as it stands. Members can differ in their site and coverage, and their own records have the known errors."], "members": [{"member": "F2", "note": "3d5/2 of surface Ru bonded to 2 H and 9 Ru, and to F of the species; its sort is unchecked against measurements", "r²SCAN": -0.12, "RPBE": -0.12, "PBEsol": -0.12}, {"member": "ClF3", "note": "3d5/2 of surface Ru bonded to 9 Ru, and to F of the species; its sort is unchecked against measurements", "r²SCAN": 0.15, "RPBE": 0.15, "PBEsol": 0.15}, {"member": "XeF2", "note": "3d5/2 of surface Ru bonded to 2 H and 9 Ru, and to F of the species; its sort is unchecked against measurements", "r²SCAN": -0.1, "RPBE": -0.09, "PBEsol": -0.1}], "agreement": {"margin": 0.1, "all methods": {"on_each_member's_sign": {"agree": 2, "disagree": 0, "too_close_to_tell": 1}, "on_each_pair's_order": {"agree": 2, "disagree": 0, "too_close_to_tell": 1}}, "RPBE against r²SCAN": {"on_each_member's_sign": {"agree": 2, "disagree": 0, "too_close_to_tell": 1}, "on_each_pair's_order": {"agree": 2, "disagree": 0, "too_close_to_tell": 1}, "mean_difference": 0.00333, "mean_absolute_difference_as_percent_of_the_mean_size": 2.7, "mean_absolute_difference_in_changes_between_members_as_percent_of_their_mean_size": 3.7}, "PBEsol against r²SCAN": {"on_each_member's_sign": {"agree": 2, "disagree": 0, "too_close_to_tell": 1}, "on_each_pair's_order": {"agree": 2, "disagree": 0, "too_close_to_tell": 1}, "mean_difference": 0.0, "mean_absolute_difference_as_percent_of_the_mean_size": 0.0, "mean_absolute_difference_in_changes_between_members_as_percent_of_their_mean_size": 0.0}}}]}